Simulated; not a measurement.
{"formula": "FrLaHgS3", "space_group": "Cmcm", "property": "relaxed structure and formation energy", "method": {"name": "r²SCAN+rVV10", "program": "dft", "known_error": "On compounds with a large volume per atom in our tests, it missed measured formation enthalpies by 0.06 eV per atom and volumes by 1.7% on average."}, "notes": ["A learned potential took the relaxation's first steps, and DFT finished it. No distortion of lower symmetry was looked for, except any that an order of spins or orbitals brings, so the crystal may be unstable against one.", "The values with spin–orbit coupling rest on a further run, with no atom moved. All the others leave it out.", "The hull is built from a list of measured and predicted phases of these elements, in the same method. Most of those were relaxed by a learned potential and then loosely by DFT, which in a few left the potential's cell as it was.", "A label such as S1 counts that element's sites, in the structure's order.", "Our list of phases has no other structure of this formula, so none was compared.", "Nearly all the compounds of Fr from which the hull is built are copies of like elements' compounds, so a missing competing phase is likelier than usual.", "Francium has no stable isotope, so this crystal is radioactive.", "The gap in r²SCAN+rVV10 is typically 20 to 30% too narrow, by our tests."], "values": {"formation_energy_eV_per_atom": -1.544, "energy_above_hull_meV_per_atom": 0, "band_gap_eV": 2.26, "gap_is_direct": true, "least_direct_gap_eV": 2.26, "density_g_per_cm3": 5.89, "volume_Å3_per_atom": 30.94, "magnetic_order": "none", "formation_energy_with_spin_orbit_eV_per_atom": -1.552, "band_gap_with_spin_orbit_eV": 2.21, "least_direct_gap_with_spin_orbit_eV": 2.21, "dimensions_of_bonding": 3, "is_polar": false, "nearest_neighbours_Å": {"Hg–S": 2.48, "La–S": 2.9, "Fr–S": 3.57}, "neighbours": {"Fr": "8 S (2 at 3.57, 2 at 3.78 and 4 at 3.80 Å)", "La": "6 S (2 at 2.90 and 4 at 2.91 Å) [LaS₆ octahedron, angles 84 to 96°]", "Hg": "4 S (2 at 2.48 and 2 at 2.70 Å) [HgS₄ tetrahedron, angles 105 to 127°]", "S1": "2 Hg at 2.70 Å, 2 La at 2.90 Å and 2 Fr at 3.57 Å", "S2": "1 Hg at 2.48 Å, 2 La at 2.91 Å and 3 Fr (1 at 3.78 and 2 at 3.80 Å)"}, "shortest_distances_of_other_pairs_Å": {"La–Hg": 3.6, "Fr–Hg": 3.94}, "lowest_mixture_of_other_formulas": [{"formula": "Fr2Hg3S4", "space_group": "Ibam", "share_of_atoms": 0.5, "formation_energy_eV_per_atom": -0.722, "structure_is_by_analogy": true}, {"formula": "La2S3", "space_group": "Pnma", "share_of_atoms": 0.278, "formation_energy_eV_per_atom": -2.538, "structure_is_from": "the Materials Project"}, {"formula": "FrLaS2", "space_group": "P6_3/mmc", "share_of_atoms": 0.222, "formation_energy_eV_per_atom": -2.151, "structure_is_by_analogy": true}], "energy_above_that_mixture_meV_per_atom": 0}, "structure": {"cell": {"a": 4.316, "b": 15.511, "c": 11.094}, "sites": [["Fr", "4c", 0, 0.2628, 0.25], ["La", "4a", 0, 0, 0], ["Hg", "4c", 0, 0.5501, 0.25], ["S", "4c", 0, 0.9459, 0.25], ["S", "8f", 0, 0.3788, 0.5496]], "relaxed_in": "r²SCAN+rVV10", "before_relaxation": {"source": "a guess, made by putting other elements into a structure that a learned potential had relaxed, and scaling its cell", "space_group": "Cmcm", "cell": {"a": 4.351, "b": 15.658, "c": 11.23}, "sites": [["Fr", "4c", 0, 0.2591, 0.25], ["La", "4a", 0, 0, 0], ["Hg", "4c", 0, 0.5375, 0.25], ["S", "4c", 0, 0.9429, 0.25], ["S", "8f", 0, 0.3839, 0.5558]]}}, "notes_on_the_results": {"notes": ["Through its 6 S, La shares edges with 2 La and 4 Hg, and corners with 2 La (La–S–La 146°). Through its 4 S, Hg shares edges with 4 La, and corners with 2 Hg (Hg–S–Hg 106°). That count leaves out Fr.", "The formation energy is relative to bcc Fr (a calculated form, as the solid has never been made), double hcp La, solid Hg and orthorhombic S₈.", "No moments survive from a start with parallel spins.", "The band gap is direct, at Γ."]}, "run_times": {"relaxation_and_ground_state": ["The learned potential PET-MAD, first guess at the structure, which DFT may not use (12 atoms): 12 s on 4 vCPUs (AMD EPYC).", "r²SCAN+rVV10 single point, 3 runs (12 atoms): from 46 s (120 k-points) to 1.7 min (24 k-points, spin-polarised) on 4 vCPUs (Intel Xeon), summing to 3.5 min.", "r²SCAN+rVV10 relaxation (12 atoms, 24 k-points, 6 steps): 4.7 min on 4 vCPUs (Intel Xeon).", "r²SCAN+rVV10 single point with band energies (12 atoms, 24 k-points, bands at 49 k-points): 21 s on 16 vCPUs (Intel Xeon).", "r²SCAN+rVV10 single point with band energies (12 atoms, 24 k-points, bands at 10 k-points): 63 s on 4 vCPUs (Intel Xeon).", "r²SCAN+rVV10+SOC single point with band energies (12 atoms, 20 k-points, bands at 9 k-points): 52 s on 16 vCPUs (Intel Xeon).", "Together these used 57 vCPU-minutes."]}}